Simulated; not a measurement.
{"fragment": "SiH2I2", "formula": "SiH2I2", "covered_by": "I*, 5 in the cell, or 5.1 a nm²", "face": "CsCl-type RuSi(110)", "about": "Part of a network of reactions for the thermal atomic layer deposition of RuSi on itself. The slab was cut from the crystal at rev-vdW-DF2's lattice (a = 2.931 Å), and is 6.3 Å thick, with its lowest 50% of atoms held and Ru and Si outermost. In rev-vdW-DF2 it had the lowest surface energy of 8 endings of 5 low-index faces that aren't polar, each in its smallest cell, at chemical potentials midway between those of the film's equilibria with its two neighbouring solids. In rev-vdW-DF2's tests of this slab with Cl, CO and an adatom, a finer k-mesh than the energies' moved an energy of adsorption by up to 0.03 eV (1.5%), a wider cell (where the site was the same) by 0.02 eV (1.1%), and more held layers by 0.04 eV (2.2%), where the percentages are of those energies' mean size. The film is taken to be this form of the crystal, though it may grow in another, or be amorphous.", "method": "Plane-wave PAW DFT in our DFT code. rev-vdW-DF2 made the structures and vibrations, from starts that learned potentials proposed, and r²SCAN+rVV10, optB88-vdW and RPBE are single points on those structures. optB88-vdW is close kin to rev-vdW-DF2, so their agreement shows little. RPBE has no dispersion, so it binds large fragments too weakly, to the slab and to each other. A star marks what is adsorbed. Energies are electronic, with no zero-point energy unless they say so. PET-MAD ran with D3 dispersion. The slab is Ru32Si32, with its lowest 32 atoms held, in a cell of 0.97 nm² by 27.5 Å, with a dipole correction. Its k-mesh is 2×2 shifted for structures and 3×3 for energies, which are extrapolated from a Gaussian smearing of 0.2 eV. Each energy had a search for lower electronic states. rev-vdW-DF2's also tested for a magnet, and the other methods have spin only where it found one. In a bond or a structure the slab's atoms are marked (s) and the layer's (l), and z is from the slab's highest atom under the layer alone. Atoms count as bonded within 1.22 times the sum of their covalent radii plus 0.1 Å, and hollows of different stacking aren't told apart. Wavenumbers are with the slab held still, so by the reduced mass the stretch of a bond to one of its atoms is too low, by up to about half where that atom is much the lighter. The layer is held still too, so the stretch of a heavy atom's bond to one of its light atoms can be several times too low. The layer's copies are spectators, and whatever the equation names is added to them. Every structure has that same count, which stay whole on the slab but are arranged anew, and its energy is taken against the layer alone, as its own search arranged it, which needn't be the lowest way. What is added can squeeze the spectators into the rest of a small cell, which can cost more than on a wide face at this coverage. Only a metal atom that is added, bare or in a complex, may bond to spectators, and not if one of its ligands is their like. Any other bond to one counts as another species, and so as another step. Whether such a layer would form, or last at a process's temperature, isn't tested here.", "the_layer_alone_in_rev-vdW-DF2": {"copies_by_their_bonds": {"I to 2 Ru and 1 Si": 3, "I to 1 Ru": 1, "I to 1 Ru and 1 Si": 1}}, "known_errors": ["Against 9 binding energies of H, O and small molecules on Ru, Rh and Ir, derived from measurements, the mean absolute error was 0.33 eV (29% of the mean size) in rev-vdW-DF2, 0.49 (43%) in r²SCAN+rVV10, 0.33 (29%) in optB88-vdW and 0.29 (25%) in RPBE. In rev-vdW-DF2, all of them were too strong. RPBE's error is mostly that of NH₃ and two alkanes, which it binds too weakly or not at all. In rev-vdW-DF2, 7 differences between them of over 0.2 eV (0.61 on average) were 25% off, and 100% had the right sign. So rev-vdW-DF2 missed our pass mark (0.2 eV and 25%, with differences under 50% off and 85% right in sign). Trends between faces are barely tested. No measured case had a halogen, a precursor or a large ligand, or was on Mo or a compound.", "That check is of clean faces. Among spectators only two values were checked, water's binding among O on Ru and CO's barrier to burning among O on Rh (with 0.44 of a layer, against the measured 0.5), and the mean absolute error was 0.18 eV (20% of the mean size) in rev-vdW-DF2, 0.33 (37%) in r²SCAN+rVV10, 0.18 (21%) in optB88-vdW and 0.27 (30%) in RPBE. These are too few for a pass.", "A lower arrangement may exist. A fragment that is no step's reactant has seldom had such a start.", "Of 161 random states and tops on covered faces, a search twice as long from another seed found one lower by over 0.1 eV for 29 (18%), by 1.12 eV at most, and only a higher one for 25. It found one for 1 of the 2 that had none.", "In 14 random cases with no spin in the narrower cells, VASP's r²SCAN+rVV10 gave the saddles' heights over their two ends within 0.008 eV of this program's on average (1.0% of their mean size), and 0.04 eV at worst."], "search": "The learned potential PET-MAD relaxed 56 starts, and then 32 changes to the lowest. The starts brought the free molecule down onto the layer or into a hole in it, or took its poses from the clean face, so a lower form may lie behind a barrier. Some were set aside, as a spectator rose out of contact with the slab (1 start). Another learned potential relaxed the lowest again. DFT relaxed 5 of the proposed structures.", "reaction": "SiH2I2(g) → SiH2I2*", "its_energy_eV": {"covered": {"rev-vdW-DF2": -0.54, "r²SCAN+rVV10": -0.58, "optB88-vdW": -0.61, "RPBE": 0.95, "range": "1.56 eV, 233% of their mean size (0.07 eV without RPBE)", "signs": "differ, but only by RPBE's"}, "clean": {"rev-vdW-DF2": -1.89, "r²SCAN+rVV10": -2.08, "optB88-vdW": -1.72, "RPBE": -0.8}}, "rise_from_the_clean_face_eV": {"rev-vdW-DF2": 1.35, "r²SCAN+rVV10": 1.5, "optB88-vdW": 1.12, "RPBE": 1.75, "range": "0.63 eV, 44% of their mean size (0.38 eV without RPBE)", "signs": "agree"}, "entrance": "PET-MAD pressed the molecule through the layer onto the slab and lifted it off in several ways, and DFT relaxed only the highest point of the lowest one or two, with the height of its centre held and springs that keep its bonds from stretching far, which can raise it. A point whose layer then moved by over 0.8 Å is passed over, so the easiest way in may be lower. It lay 2.5 Å from the slab, and at -0.27 eV against the free molecule in rev-vdW-DF2. So no clear barrier over the gas was seen, but the potential may hide one further in. In rev-vdW-DF2 it takes 0.7 eV/Å to hold it there, so it's on a steep slope, and the top lies elsewhere.", "in_rev-vdW-DF2": {"bonded": "I to 1 Ru", "bonded_on_the_clean_face": "Si to 2 Ru; H to 1 Ru (×2)", "bonds_to_the_slab_Å": {"I1–Ru(s)": [2.83]}, "own_bonds_Å": {"I1–Si2": 2.52, "Si2–H3": 1.48, "Si2–H4": 1.49, "Si2–I5": 2.44}, "bader_charge_e": 0.12, "bader_charges_e": {"I1": -0.34, "Si2": 2.2, "H3": -0.61, "H4": -0.63, "I5": -0.5}, "work_function_eV": {"the_layer_alone": 5.14, "with_it": 5.0}, "wavenumbers_cm-1": "11 23 49 66 71 99 135 285 362 556 646 686 790 2134 2189", "to_the_nearest_spectators_Å": ["Si2–I(l) 3.40", "I1–I(l) 3.79", "I1–I(l) 3.83"], "structure_Å": "I1 0.00 0.00 2.65; Si2 1.92 -1.52 3.24; H3 3.11 -0.72 2.88; H4 1.60 -2.74 2.46; I5 1.83 -2.00 5.63; Ru(s) 0.58 0.02 -0.11; I(l) 4.65 -3.34 2.37; I(l) -1.56 3.42 2.20; I(l) 2.86 2.54 2.52"}, "notes": ["SiH2I2* is bound differently on the clean face (Si to 2 Ru; H to 1 Ru (×2)), so the two faces' values are of unlike states."], "doubts": ["Some of these results are doubtful; see the notes after them."], "notes_on_the_results": {"doubts": ["On PET-MAD 80 of 112 starts of SiH2I2* on the clean face broke up, so it may split as it lands. Its state is only the lowest that stayed whole."]}, "run_times": ["a search for a fragment's layers with the learned potential PET-MAD (74 atoms): 927 s on 16 vCPUs (AMD EPYC).", "anneals by molecular dynamics, and relaxations with a learned potential, and not DFT (69 atoms): 64 s on one shared H100.", "relaxations with a learned potential, and not DFT, 2 runs (69 to 74 atoms): 2 s each on one shared H100.", "rev-vdW-DF2 relaxation of a slab in our DFT code, 9 runs (69 to 74 atoms): 42 to 125 s each on 16 vCPUs (AMD EPYC, Intel Xeon).", "rev-vdW-DF2 single point on a slab in our DFT code, with a search for lower electronic states, 8 runs (69 to 74 atoms): 22 to 446 s each on 16 vCPUs (AMD EPYC, Intel Xeon).", "a search for a fragment's poses with the learned potential PET-MAD (69 atoms): 579 s on 16 vCPUs (Intel Xeon).", "a search for a fragment's poses among spectators with the learned potential PET-MAD (74 atoms): 390 s on 16 vCPUs (Intel Xeon).", "r²SCAN+rVV10 single point on a slab in our DFT code, with a search for lower electronic states, 4 runs (69 to 74 atoms): 110 to 236 s each on 16 vCPUs (AMD EPYC, Intel Xeon).", "optB88-vdW single point on a slab in our DFT code, with a search for lower electronic states, 4 runs (69 to 74 atoms): 32 to 55 s each on 16 vCPUs (AMD EPYC, Intel Xeon).", "RPBE single point on a slab in our DFT code, with a search for lower electronic states, 4 runs (69 to 74 atoms): 25 to 40 s each on 16 vCPUs (AMD EPYC).", "rev-vdW-DF2 force constants of an adsorbate by finite differences in our DFT code (74 atoms): 298 s on 16 vCPUs (AMD EPYC).", "rev-vdW-DF2 relaxation with a molecule's height held in our DFT code, with the learned potential PET-MAD choosing the steps, 2 runs (74 atoms): 47 to 69 s each on 16 vCPUs (AMD EPYC, Intel Xeon)."]}